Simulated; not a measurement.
{"material": "amorphous Al₄₀B₂₉Si₂₆Zr₅ oxide", "family": "silicate glasses and oxynitrides", "design": {"base": "Al", "second": "Si", "second_percent": 26, "third": "Zr", "third_percent": 5, "fourth": "B", "fourth_percent": 29, "nitrogen": 0}, "nominal_atomic_percent": {"Al": 15.07, "B": 10.92, "O": 62.34, "Si": 9.79, "Zr": 1.88}, "method": "One cell of this glass, which learned potentials quenched from the melt and DFT then relaxed. One cell's values scatter about the glass's. Springs kept the hot anions from pairing. So fast a quench leaves more disorder than a real glass has, and the composition may really crystallise or unmix. VASP then calculated the cells in r²SCAN+rVV10 at one k-point, without spin. A cell counts as relaxed if no force is over 0.15 eV/Å. A learned potential proposes how the ions follow a strain or a field, and directions in which it slides are pinned. That can leave one cell's modulus a fifth too high. The moduli are Voigt's averages, an upper bound. Neighbours are counted within 1.32 times the cation's usual distance to its three nearest anions, and their means are over the cations. The mean bond length averages each kind of bond's median. The formation energy is from the elements' crystals and molecules, whose runs had their own cutoff and k-meshes, with no correction. The electrons' responses are plain r²SCAN's. The spectrum is of independent electrons on a finer mesh, with the empty bands raised by HSE06's shift. Tauc's line is fitted where α is 30,000 to 100,000 per cm, and no gap is given where it ends well below the cells' lowest transitions. The index is at 633 nm, from ε∞ in a finite field, with that spectrum's dispersion.", "check_against_measurements": {"summary": "Against measurements on dense films and bulk glasses of oxides and oxynitrides, this method's mean error, and its root-mean-square error in a change, were: density 1% low and 5% (45 cases); Young's modulus 18% low and 21% (29 cases); index 1% high and 3% (34 cases); dielectric constant κ 3% low and 37% (76 cases); Tauc gap 13% low and 23% (31 cases, and 1 with no value). Over amorphous materials of all sorts, they were 1% high and 2% for 50 bond lengths, and 1% high and 13% for 53 coordination numbers. No formation energy or thermal conductivity was compared.", "properties": {"density": {"bar": "met", "least_change_taken_as_resolved": "12%"}, "Young's modulus": {"bar": "missed, with an error in a change of 21% (23% among films), against a bar of 11% and 64% for predicting no change", "least_change_taken_as_resolved": "26%"}, "refractive index": {"bar": "missed, with an error in a change of 4.1% among films, against a bar of 3.5% and 19% for predicting no change", "least_change_taken_as_resolved": "7%"}, "dielectric constant κ": {"bar": "missed, with an error in a change of 37% (45% among films), against a bar of 15% and 90% for predicting no change", "least_change_taken_as_resolved": "57%"}, "Tauc gap": {"bar": "missed, with an error in a change of 23%, against a bar of 9% and 39% for predicting no change", "least_change_taken_as_resolved": "26%"}, "mean bond length": {"bar": "missed, with an error in a change of 2.7% among films, against a bar of 2% and 22% for predicting no change", "least_change_taken_as_resolved": "4%"}, "mean coordination number": {"bar": "missed, with an error in a change of 13% (15% among films), against a bar of 10% and 69% for predicting no change", "least_change_taken_as_resolved": "17%"}}}, "atoms_in_the_cell": {"Al": 15, "B": 11, "O": 63, "Si": 10, "Zr": 2}, "density_g_per_cm3": 2.547, "youngs_modulus_gpa": 80.266, "mean_coordination": 4.026, "mean_bond_length_angstrom": 1.687, "formation_energy_ev_per_atom": -2.957, "static_dielectric_constant": 5.391, "refractive_index": 1.563, "tauc_gap_ev": 6.263, "bulk_modulus_gpa": 54.684, "shear_modulus_gpa": 31.969, "electronic_dielectric_constant": 2.409, "hse06_gap_between_levels_at_gamma_ev": 6.022, "failures": [], "structure_from_the_learned_potential": {"cubic_cell_side_angstrom": 10.928, "positions_angstrom": {"Al": [[9.842, 2.54, 10.595], [3.193, 7.716, 5.397], [3.518, 9.762, 3.519], [5.463, 7.301, 3.276], [8.172, 3.27, 2.201], [7.598, 7.965, 7.452], [5.309, 5.437, 9.993], [5.72, 9.363, 9.682], [1.393, 1.712, 0.195], [1.659, 4.501, 10.825], [9.543, 0.317, 1.156], [10.11, 9.28, 9.17], [5.246, 4.669, 2.107], [2.391, 9.864, 9.336], [6.898, 10.554, 3.228]], "B": [[5.723, 1.981, 1.844], [7.552, 8.255, 4.568], [0.893, 7.263, 6.149], [1.761, 2.345, 5.229], [2.755, 0.006, 1.138], [9.484, 7.196, 5.365], [7.894, 5.738, 6.278], [3.465, 7.715, 9.763], [4.808, 10.38, 5.401], [4.058, 3.076, 0.36], [2.538, 5.044, 2.428]], "O": [[8.248, 10.148, 1.962], [6.733, 6.177, 6.854], [6.516, 9.208, 0.273], [3.776, 4.8, 2.97], [2.159, 7.902, 9.267], [8.366, 0.876, 7.739], [9.409, 2.794, 6.398], [5.785, 6.07, 4.431], [8.905, 6.656, 6.564], [2.031, 1.066, 1.819], [3.849, 7.965, 3.659], [4.247, 6.821, 6.411], [8.336, 7.529, 1.094], [3.96, 8.996, 9.917], [5.059, 4.438, 8.672], [6.301, 3.219, 2.282], [2.396, 0.131, 10.725], [10.713, 7.613, 5.292], [6.921, 5.86, 10.431], [2.214, 1.376, 6.032], [5.412, 0.024, 6.449], [8.292, 4.886, 1.56], [8.603, 7.429, 4.317], [9.21, 9.804, 10.714], [5.56, 0.072, 9.112], [7.894, 0.09, 4.558], [0.747, 10.049, 8.566], [4.56, 2.093, 7.713], [10.615, 0.269, 2.534], [1.773, 8.404, 6.226], [6.295, 0.867, 2.164], [3.458, 10.025, 1.767], [6.042, 6.273, 1.893], [7.998, 4.709, 5.464], [6.372, 8.254, 8.565], [5.1, 4.191, 6.131], [10.72, 0.969, 10.786], [2.802, 2.98, 10.735], [10.548, 4.769, 5.033], [9.201, 3.009, 9.089], [7.038, 3.123, 7.567], [6.695, 8.595, 3.513], [10.654, 10.709, 5.924], [1.058, 2.041, 4.062], [4.567, 2.025, 1.065], [8.958, 9.095, 7.825], [3.181, 10.736, 7.988], [10.563, 7.662, 9.635], [3.663, 9.611, 5.531], [1.902, 10.446, 3.952], [4.061, 6.603, 10.055], [0.427, 3.286, 0.213], [4.773, 4.266, 0.395], [8.94, 3.049, 3.718], [2.37, 5.407, 1.149], [1.793, 6.334, 5.289], [0.593, 6.686, 7.373], [1.193, 5.427, 9.504], [8.77, 2.062, 1.027], [1.946, 3.664, 5.537], [5.118, 10.541, 4.062], [1.415, 4.867, 3.183], [7.356, 8.752, 5.832]], "Si": [[8.504, 2.473, 7.747], [4.688, 0.499, 7.863], [1.055, 0.675, 3.191], [9.283, 3.749, 5.095], [0.827, 6.859, 8.945], [5.449, 3.422, 7.533], [7.515, 6.145, 0.951], [5.339, 5.772, 5.946], [1.216, 4.886, 4.77], [8.028, 9.084, 0.725]], "Zr": [[8.727, 10.579, 6.248], [1.57, 10.461, 6.457]]}}, "structure_relaxed_by_dft": {"cubic_cell_side_angstrom": 10.915, "positions_angstrom": {"Al": [[9.825, 2.529, 10.59], [3.188, 7.709, 5.393], [3.523, 9.751, 3.516], [5.453, 7.287, 3.261], [8.164, 3.255, 2.201], [7.579, 7.958, 7.443], [5.302, 5.437, 9.976], [5.711, 9.361, 9.684], [1.388, 1.705, 0.182], [1.652, 4.488, 10.797], [9.533, 0.31, 1.157], [10.094, 9.275, 9.155], [5.247, 4.652, 2.092], [2.384, 9.852, 9.323], [6.889, 10.543, 3.219]], "B": [[5.716, 1.959, 1.826], [7.53, 8.246, 4.55], [0.886, 7.274, 6.139], [1.778, 2.347, 5.23], [2.764, 0.009, 1.137], [9.471, 7.198, 5.35], [7.886, 5.727, 6.278], [3.459, 7.707, 9.764], [4.819, 10.374, 5.399], [4.052, 3.066, 0.341], [2.534, 5.037, 2.422]], "O": [[8.247, 10.131, 1.967], [6.724, 6.161, 6.869], [6.504, 9.182, 0.288], [3.783, 4.808, 2.962], [2.15, 7.898, 9.265], [8.348, 0.858, 7.747], [9.393, 2.78, 6.398], [5.8, 6.094, 4.446], [8.889, 6.659, 6.548], [2.026, 1.07, 1.814], [3.842, 7.95, 3.65], [4.237, 6.815, 6.42], [8.342, 7.514, 1.097], [3.955, 8.99, 9.913], [5.048, 4.447, 8.651], [6.293, 3.199, 2.277], [2.393, 0.13, 10.709], [10.697, 7.629, 5.281], [6.917, 5.858, 10.411], [2.24, 1.374, 6.027], [5.416, 0.034, 6.454], [8.287, 4.866, 1.552], [8.587, 7.424, 4.302], [9.191, 9.791, 10.694], [5.555, 0.084, 9.12], [7.874, 0.094, 4.558], [0.742, 10.038, 8.555], [4.537, 2.097, 7.713], [10.605, 0.271, 2.533], [1.773, 8.409, 6.221], [6.289, 0.842, 2.134], [3.473, 10.024, 1.769], [6.046, 6.253, 1.892], [7.991, 4.7, 5.461], [6.359, 8.258, 8.56], [5.099, 4.183, 6.111], [10.704, 0.958, 10.768], [2.795, 2.974, 10.701], [10.537, 4.764, 5.047], [9.183, 2.998, 9.086], [7.018, 3.105, 7.558], [6.675, 8.591, 3.494], [10.642, 10.721, 5.909], [1.066, 2.044, 4.063], [4.555, 2.012, 1.05], [8.949, 9.075, 7.807], [3.183, 10.716, 7.98], [10.547, 7.661, 9.634], [3.681, 9.592, 5.522], [1.912, 10.436, 3.947], [4.053, 6.592, 10.058], [0.422, 3.279, 0.212], [4.777, 4.253, 0.383], [8.934, 3.039, 3.716], [2.358, 5.387, 1.137], [1.793, 6.341, 5.281], [0.582, 6.694, 7.362], [1.192, 5.42, 9.481], [8.759, 2.047, 1.033], [1.958, 3.67, 5.541], [5.12, 10.549, 4.056], [1.413, 4.859, 3.183], [7.33, 8.733, 5.82]], "Si": [[8.485, 2.459, 7.744], [4.683, 0.505, 7.864], [1.057, 0.679, 3.192], [9.274, 3.739, 5.096], [0.821, 6.857, 8.935], [5.433, 3.419, 7.52], [7.515, 6.133, 0.949], [5.334, 5.771, 5.952], [1.217, 4.888, 4.773], [8.023, 9.068, 0.731]], "Zr": [[8.714, 10.562, 6.241], [1.566, 10.456, 6.454]]}}, "run_times": ["melt and quench on the learned potential PET-MAD-S 1.6 (with VASP's single points, to correct its pressure), 6 runs (98 to 101 atoms): 3,332 to 8,113 s each on 4 vCPUs (AMD EPYC, Intel Xeon).", "r²SCAN+rVV10 relaxation in VASP, 6 runs (98 to 101 atoms): 227 to 404 s each on 16 vCPUs (AMD EPYC).", "r²SCAN response to a field in VASP, 4 runs (98 to 101 atoms): 1,243 to 1,605 s each on 16 vCPUs (AMD EPYC).", "r²SCAN response to a field in VASP (again, by damped steps, as the Born charges had missed their sum rule), 2 runs (101 atoms): 1,270 to 1,883 s each on 16 vCPUs (AMD EPYC).", "r²SCAN+rVV10 force constants in VASP, 4 runs (98 to 101 atoms): 279 to 633 s each on 16 vCPUs (AMD EPYC).", "r²SCAN+rVV10 elastic constants in VASP, 6 runs (98 to 101 atoms): 620 to 1,215 s each on 16 vCPUs (AMD EPYC, Intel Xeon).", "HSE06 levels in VASP, 4 runs (98 to 101 atoms): 108 to 176 s each on 16 vCPUs (AMD EPYC).", "r²SCAN optical spectrum in VASP, 4 runs (98 to 101 atoms): 580 to 905 s each on 16 vCPUs (AMD EPYC)."]}